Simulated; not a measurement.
{"series": "The Rh adatom on Rh (fcc)", "what_changes": "the face", "about": "These values are gathered from the members' own records, and the series may have further members that aren't given here. A pair of members is compared in the methods that have both. The methods disagree on it if two put it in opposite orders, each by more than any stated margin, and it's otherwise too close to tell if one is within that margin. Signs are counted likewise. A percentage is null where the mean size is within the margin. Agreement between methods doesn't show that they're right.", "quantities": [{"quantity": "its migration barrier in the easiest direction, in eV", "methods_and_checks": ["Plane-wave DFT, on the structures of each member's meta-GGA, which began from a learned potential's search. PBEsol and RPBE are single points. A migration barrier is the highest saddle of the lowest route found on which the defect advances without end, over the lowest form that has the same atoms, which needn't lie on that route. The faces are bare and relaxed, and are ideal cuts unless a note says otherwise. A plane's energy here is the mean of an ideal cut's two sides, so a single face of another plane can be lower. This method missed its lab check. The main method differed from 11 measured barriers of a metal's own adatom, on faces of Al, Cu, Ir, Rh and W, by 22% on average (9 too high), and gave no value for 1 more. Our limit for passing is 20%. Vacancies, formation energies and compounds' faces are unchecked."], "members": [{"member": "(100)", "note": "Its cell has 175 sites. Some of its structures, but not all, have moments on the slab's held underside, and their magnetism lowers them by up to 0.10 eV in r²SCAN. So that much of its energies' differences may not be the defect's own. The search found other magnetic states, lower by up to 0.10 eV in r²SCAN. Their energies are used, but their structures weren't relaxed again. r²SCAN tends to overstate metals' magnetism.", "r²SCAN": 0.93, "PBEsol": 1.0, "RPBE": 0.87}, {"member": "(110)"}, {"member": "(111)"}, {"member": "(210)"}, {"member": "(311)"}, {"member": "(331)"}]}, {"quantity": "its activation energy in the easiest direction, with its effective formation from the bulk at the exact composition, in eV", "methods_and_checks": ["Plane-wave DFT, on the structures of each member's meta-GGA, which began from a learned potential's search. PBEsol and RPBE are single points. A migration barrier is the highest saddle of the lowest route found on which the defect advances without end, over the lowest form that has the same atoms, which needn't lie on that route. The faces are bare and relaxed, and are ideal cuts unless a note says otherwise. A plane's energy here is the mean of an ideal cut's two sides, so a single face of another plane can be lower. This method missed its lab check. The main method differed from 11 measured barriers of a metal's own adatom, on faces of Al, Cu, Ir, Rh and W, by 22% on average (9 too high), and gave no value for 1 more. Our limit for passing is 20%. Vacancies, formation energies and compounds' faces are unchecked."], "members": [{"member": "(100)", "note": "Its cell has 175 sites. Some of its structures, but not all, have moments on the slab's held underside, and their magnetism lowers them by up to 0.10 eV in r²SCAN. So that much of its energies' differences may not be the defect's own. The search found other magnetic states, lower by up to 0.10 eV in r²SCAN. Their energies are used, but their structures weren't relaxed again. r²SCAN tends to overstate metals' magnetism.", "r²SCAN": 1.66, "PBEsol": 1.95, "RPBE": 1.56}, {"member": "(110)"}, {"member": "(111)"}, {"member": "(311)"}, {"member": "(331)"}]}]}